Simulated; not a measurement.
{"formula": "Ca2ThSi8O20", "space_group": "I422", "property": "electronic permittivity and Born charges", "method": {"name": "HSE06 perturbation theory, with the ions held, on the structure from r²SCAN", "program": "dft", "known_error": "In our tests of HSE06 on 19 crystals without moments, the electronic permittivity was typically 2% from the measured one, and at worst 35% too low."}, "notes": ["The indices and the reflectance, at normal incidence, hold well below the gap and above the vibrations, and the polarisability is by Clausius and Mossotti's relation. A single permittivity is a mean over directions, and the single index and the reflectance follow from the mean electronic permittivity. The principal indices are listed lowest first, and the birefringence is their spread.", "Tensors have x along a and y in the plane of a and b, and a Born tensor is that of the atom at its site's listed position, with a row for each direction of the field. An element's sites are numbered in the structure's order.", "The structure's stability wasn't tested in HSE06.", "The values leave out spin–orbit coupling.", "The remaining notes are on the crystal's structure and ground state.", "The gap in r²SCAN is typically 20 to 30% too narrow, by our tests."], "structure": {"cell": {"a": 7.478, "c": 15.041}, "sites": [["Ca", "4c", 0, 0.5, 0], ["Th", "2a", 0, 0, 0], ["Si", "16k", 0.1674, 0.2479, 0.6474], ["O", "8j", 0.2037, 0.7037, 0.25], ["O", "16k", 0.0485, 0.2463, 0.3733], ["O", "16k", 0.106, 0.2569, 0.9193]], "relaxed_in": "r²SCAN", "starting_structure": "a measured one from the Crystallography Open Database"}, "values": {"electronic_permittivity": 2.56, "refractive_index": 1.6, "principal_refractive_indices": [1.591, 1.603, 1.603], "birefringence": 0.012, "reflectance_below_the_gap": 0.053, "electronic_polarisability_Å3_per_formula_unit": 34.3, "electronic_permittivity_tensor": [[2.57, 0, 0], [0, 2.57, 0], [0, 0, 2.53]], "born_charges_e": [{"site": "Ca", "mean": 2.33, "tensor": [[2.08, 0, 0], [0, 2.66, 0], [0, 0, 2.26]]}, {"site": "Th", "mean": 5.48, "tensor": [[5.96, 0, 0], [0, 5.96, 0], [0, 0, 4.52]]}, {"site": "Si", "mean": 3.42, "tensor": [[3.3, 0.08, 0.08], [-0.05, 3.4, -0.01], [0, -0.14, 3.56]]}, {"site": "O1", "mean": -1.84, "tensor": [[-1.17, 0.1, 0.42], [0.1, -1.17, -0.42], [0.39, -0.39, -3.2]]}, {"site": "O2", "mean": -1.84, "tensor": [[-2.95, 0.38, 0], [0.32, -1.33, -0.19], [0.04, -0.2, -1.24]]}, {"site": "O3", "mean": -1.93, "tensor": [[-1.75, -0.39, 0.62], [-0.38, -2.19, 0.47], [0.65, 0.52, -1.85]]}]}, "measured": ["Measured: refractive index 1.568 (ekanite, single crystal, at 589 nm, along c, natural crystalline, non-metamict).", "Measured: refractive index 1.58 (ekanite, single crystal, at 589 nm, in the basal plane).", "Measured: refractive index 1.568 (ekanite, single crystal, at 589 nm, along c)."], "ground_state": {"method": "r²SCAN", "program": "dft", "energy_above_hull_meV_per_atom": 0, "magnetic_order": "none"}, "run_times": {"this_property": ["HSE06 single point (31 atoms, 9 k-points): 18 s on 16 vCPUs (AMD EPYC).", "HSE06 DFPT permittivity and Born charges with their ground state (31 atoms, 9 k-points, further k-points of its own for the field's response): 69 s on 16 vCPUs (AMD EPYC).", "Together these used 23 vCPU-minutes."]}}